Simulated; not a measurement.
{"formula": "Y2Ni4RhSi3", "space_group": "P-4m2", "property": "plasma frequency and Fermi velocity", "method": {"name": "r²SCAN", "program": "The DFT code and BoltzTraP2 26.3.1", "known_error": "In our tests on 28 metals, its plasma frequencies missed the measured ones by 13% in the median and were mostly too high, most of all in the magnets Fe and FeSn, at 1.7 and 2.6 times the measured."}, "notes": ["BoltzTraP2 interpolated the bands from 355 irreducible k-points. The sums over the Fermi surface are at 300 K, without spin–orbit coupling. The plasma frequency is Drude's, unscreened. All electrons are taken to have one mean free path λ, which isn't calculated. Correlations that make electrons heavier are left out."], "structure": {"cell": {"a": 3.903, "c": 9.814}, "sites": [["Y", "2g", 0, 0.5, 0.2482], ["Ni", "1a", 0, 0, 0], ["Ni", "1b", 0.5, 0.5, 0], ["Ni", "2g", 0, 0.5, 0.6449], ["Rh", "1c", 0.5, 0.5, 0.5], ["Si", "1d", 0, 0, 0.5], ["Si", "2g", 0, 0.5, 0.876]], "relaxed_in": "r²SCAN", "starting_structure": "a calculated one from the Alexandria database"}, "values": {"plasma_frequency_eV": 4.29, "rms_fermi_velocity_1e5_m_per_s": 3.73, "resistivity_times_mean_free_path_1e-16_ohm_m2": 10.5, "lowest_plasma_frequency_eV": 2.65, "highest_plasma_frequency_eV": 4.91, "resistivity_times_mean_free_path_along_best_axis_1e-16_ohm_m2": 8.29, "resistivity_times_mean_free_path_along_worst_axis_1e-16_ohm_m2": 22.4}, "ground_state": {"method": "r²SCAN", "program": "dft", "energy_above_hull_meV_per_atom": 100, "magnetic_order": "none"}, "notes_on_the_results": {"notes": ["The plasma frequency is 4.91 eV in the ab plane and 2.65 along c, with a root mean square of 4.29. On their own k-mesh, these sums have 0.75 states per eV and atom at the Fermi level.", "The resistivity times λ is 8.29 × 10⁻¹⁶ Ω m² in the ab plane and 22.4 along c, with a harmonic mean of 10.5."]}, "run_times": {"this_property": ["r²SCAN single point with band energies (10 atoms, 294 k-points, bands at 60 k-points): 33 s on 4 vCPUs (Intel Xeon).", "r²SCAN single point with band energies, 4 runs (10 atoms, 294 k-points): from 15 s (bands at 140 k-points) to 38 s (bands at 320 k-points) on 16 vCPUs (Intel Xeon), summing to 1.9 min.", "BoltzTraP2, band interpolation and Boltzmann transport, 3 runs (10 atoms, 8 bands): from 5 s (60 irreducible k-points) to 7 s (355 irreducible k-points) on 4 vCPUs (AMD EPYC), summing to 18 s.", "Together these used 35 vCPU-minutes."]}}